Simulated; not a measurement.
{"material": "amorphous SiO₂/largely crystalline HfO₂ with an oxide layer of 50% Be and 50% Ti", "family": "dipole layers between amorphous silica and largely crystalline hafnia", "design": {"dopant": "Ti", "codopant": "Be", "share": 50}, "added_cations_1e14_per_cm2": {"Be": 3.63, "Ti": 3.63}, "method": "Learned potentials made this structure. NEP89 quenched the two films, and PET-MAD relaxed them, and then, with every mass set to 25 u, melted the middle of the stack at 5000 K, held it at 3200 K for 4.5 ps, cooled it to 1400 K in 9 ps and then to 100 K, and relaxed it. r²SCAN at 500 eV (PAW, Γ point, dipole correction) then relaxed it for up to 12 steps, towards 0.12 eV/Å. Atoms tagged 0 stayed where the potentials put them, and those tagged 2 moved as one body. The undoped stacks' and crystalline oxides' values were calculated beforehand in the DFT code, with the same PAW files. A threshold shift is the vacuum step of a blank, which is the same stack with a layer of HfO₂, less this stack's.", "check_against_measurements": "This method missed its check: for six elements, differences between mean shifts were 0.32 V off, where 0.25 was allowed and predicting no change gives 0.44. That supports a large change's direction, and not its size. The other quantities are unchecked. No measured shift was compared for Be. Measured with Ti alone, in other stacks: about +0.25 V for 1 nm of its oxide (Maeng et al., Applied Physics Letters 96, 082905, 2010).", "limits": "There is no silicon channel, gate metal or fixed charge, and the layer was put at the interface by hand. The potentials have no explicit long-range electrostatics. PET-MAD's energies favour large dipoles more than r²SCAN's do, so it probably exaggerates differences between layers. The slab's free faces can set its gap. The melt's height is fixed by an assumed volume for each oxide, which the added thickness mostly repeats.", "note": "This is one small glass. Its step scatters from glass to glass by 0.6 to 1.2 V, depending on the layer, so only the mean of many is a prediction. A state's shares are as the DFT code divides it among the atoms, and another division would give other shares.", "zero_of_the_shifts": "The blank only adds HfO₂ to HfO₂, which should shift nothing, yet its vacuum step lies 0.26 ± 0.05 V from that of the stack with no layer, for an unknown cause. So the zero of these shifts is unsure by about that much, and those from the blank were mostly more negative than the measured ones.", "threshold_shift_of_all_cells_V": {"mean": 0.081, "standard_error": 0.068, "cells": 128, "mean_from_the_stack_with_no_layer": 0.345}, "r2SCAN": {"vacuum_step_hafnia_less_silica_eV": -1.494, "slab_gap_eV": 3.196, "highest_filled_state_shares": {"O": 0.94, "Si": 0.02, "Hf": 0.01, "Ti": 0.0, "Be": 0.03}, "lowest_empty_state_shares": {"O": 0.19, "Si": 0.0, "Hf": 0.04, "Ti": 0.76, "Be": 0.0}, "threshold_shift_V": 0.129, "largest_force_left_eV_per_angstrom": 0.159, "dopants": {"Be": {"effective_coordination_number": 2.84, "oxygen_bond_angstrom": 1.552, "share_of_its_oxygens_on_Si": 0.67, "share_of_its_oxygens_on_Hf": 0.33}, "Ti": {"effective_coordination_number": 4.53, "oxygen_bond_angstrom": 1.882, "share_of_its_oxygens_on_Si": 0.26, "share_of_its_oxygens_on_Hf": 0.89}}, "Si_O_Si_bridges": 40, "oxygens_on_one_Si": 16, "O_O_bonds": 0}, "structure_from_the_learned_potentials": {"cell_angstrom": [10.5, 10.5, 28.0], "elements": "O O O O O Si Si O Si Si Si Si O O O O O O Si O O O Si O Si Si O Si Si O O O O O O Si O O O O Si O O O O Si Si Si O O O Si Si Si O O O O O O O Si O O O Si O O Si Si O O Hf O O O Hf Hf O O O O Hf O O Hf O O Hf O Hf O O O Hf O O O O O Hf Hf O O O O O O O Hf O O O O O O O Hf Hf Hf Hf O O O O O Hf O O Hf Hf O O Hf Hf O O Hf Hf O Hf Hf O O O O O O O O O Ti O O O Ti Be O Be Ti Ti Be Be O", "tags": "00011101110100101100001110110011101000110001010010101100001001111000111112211211212111211122221112222112222221121112112221112222221211211211122111111111111111111111", "positions_angstrom": [[0.65, 7.372, 8.523], [7.923, 1.244, 8.752], [8.606, 9.774, 5.739], [8.198, 5.613, 14.857], [2.173, 1.09, 11.109], [7.767, 6.99, 9.908], [7.054, 9.508, 6.182], [6.375, 7.45, 10.594], [7.767, 2.852, 9.102], [5.418, 6.371, 11.373], [3.577, 5.791, 7.114], [9.091, 10.332, 15.878], [9.646, 9.429, 8.047], [1.666, 3.479, 5.187], [8.977, 8.102, 10.08], [0.365, 2.667, 7.285], [5.304, 8.152, 15.01], [1.46, 5.955, 10.771], [6.63, 6.561, 6.917], [2.725, 1.775, 6.809], [2.504, 6.864, 6.515], [7.392, 6.573, 8.362], [2.976, 2.349, 11.762], [10.021, 1.177, 10.663], [7.184, 4.398, 14.4], [6.426, 0.661, 8.489], [5.605, 0.39, 9.859], [7.765, 4.522, 11.429], [10.016, 9.482, 6.479], [9.395, 3.806, 5.414], [8.503, 3.51, 10.377], [7.87, 4.018, 12.945], [2.33, 2.445, 13.285], [0.58, 0.2, 6.296], [8.856, 9.846, 12.234], [1.262, 1.297, 7.298], [8.175, 3.65, 7.727], [7.003, 2.709, 5.488], [6.231, 2.817, 9.755], [4.02, 6.134, 10.663], [0.353, 3.848, 6.138], [1.536, 0.612, 8.727], [5.041, 6.431, 7.206], [4.586, 2.005, 11.766], [3.737, 4.37, 6.368], [1.051, 6.29, 12.302], [5.783, 1.675, 5.797], [3.136, 2.977, 5.803], [1.828, 9.695, 13.645], [4.432, 2.27, 5.07], [0.112, 10.191, 15.367], [7.929, 3.869, 6.141], [2.792, 5.229, 10.166], [0.916, 0.543, 10.258], [6.676, 9.743, 7.755], [6.801, 7.912, 6.012], [5.627, 1.62, 7.432], [6.175, 0.134, 5.356], [5.098, 7.01, 12.822], [0.434, 5.36, 6.755], [0.163, 8.031, 6.062], [10.29, 8.545, 9.212], [0.578, 9.362, 10.403], [8.46, 5.9, 10.893], [0.545, 4.914, 13.006], [0.928, 6.899, 6.968], [2.892, 5.455, 8.546], [7.207, 5.324, 6.03], [5.918, 1.622, 10.908], [9.53, 5.931, 15.684], [2.815, 3.713, 10.81], [7.283, 1.279, 11.718], [10.475, 2.798, 17.262], [1.632, 0.221, 20.917], [10.376, 8.326, 22.927], [6.875, 6.484, 19.291], [5.581, 10.103, 15.215], [3.379, 1.637, 21.4], [10.412, 4.182, 18.917], [10.443, 1.464, 19.074], [6.88, 0.268, 22.872], [0.634, 2.382, 15.208], [10.377, 6.886, 21.404], [1.516, 6.52, 17.436], [6.984, 1.448, 19.18], [8.505, 5.144, 18.793], [5.127, 8.001, 21.113], [10.282, 9.403, 19.14], [1.491, 0.11, 18.793], [2.292, 6.849, 13.246], [5.128, 9.474, 22.502], [8.639, 5.472, 20.918], [3.378, 0.268, 22.873], [8.625, 7.998, 21.116], [1.892, 0.793, 14.9], [3.395, 1.179, 19.211], [6.541, 4.158, 18.41], [6.874, 8.326, 22.93], [5.128, 2.752, 21.11], [6.88, 5.517, 22.872], [5.128, 4.223, 22.501], [1.673, 5.158, 18.84], [1.835, 3.678, 17.393], [10.381, 5.517, 22.877], [3.378, 5.519, 22.875], [3.379, 8.328, 22.928], [8.639, 0.22, 20.918], [1.63, 5.471, 20.918], [10.38, 0.266, 22.875], [10.424, 7.865, 17.736], [10.372, 7.317, 15.382], [8.628, 2.749, 21.115], [3.362, 6.739, 19.24], [7.016, 9.304, 19.162], [10.284, 6.679, 19.343], [1.628, 7.999, 21.117], [5.702, 5.046, 14.449], [4.174, 6.255, 14.798], [3.377, 6.888, 21.402], [6.876, 6.888, 21.404], [1.628, 9.473, 22.503], [1.861, 1.197, 17.103], [3.564, 4.102, 19.058], [4.793, 2.676, 17.038], [5.133, 0.225, 20.917], [10.38, 3.076, 22.924], [8.629, 9.472, 22.502], [6.876, 3.078, 22.926], [1.631, 2.749, 21.113], [1.631, 4.222, 22.502], [8.58, 10.455, 18.791], [3.38, 3.077, 22.927], [4.296, 9.032, 17.89], [5.142, 5.534, 18.76], [6.877, 1.639, 21.402], [8.629, 3.558, 17.462], [6.143, 9.678, 13.234], [8.632, 4.223, 22.502], [5.454, 10.352, 18.812], [1.701, 8.966, 17.672], [6.878, 2.501, 17.195], [10.38, 1.636, 21.401], [5.129, 5.473, 20.916], [2.743, 7.793, 15.528], [0.057, 7.584, 12.505], [7.135, 3.059, 15.295], [6.177, 4.943, 11.343], [8.86, 9.172, 17.031], [9.002, 6.309, 17.201], [0.005, 4.642, 15.736], [6.204, 0.436, 16.963], [3.302, 2.616, 17.905], [4.433, 6.242, 16.903], [2.803, 4.758, 14.86], [8.906, 1.139, 16.923], [1.306, 3.965, 14.392], [5.642, 8.266, 13.48], [7.891, 10.368, 14.78], [8.746, 0.709, 11.412], [1.363, 8.135, 14.313], [3.146, 7.671, 17.442], [7.646, 10.124, 13.198], [9.801, 8.739, 11.782], [3.853, 0.46, 15.106]]}, "structure_after_r2SCAN": {"cell_angstrom": [10.5, 10.5, 28.0], "elements": "O O O O O Si Si O Si Si Si Si O O O O O O Si O O O Si O Si Si O Si Si O O O O O O Si O O O O Si O O O O Si Si Si O O O Si Si Si O O O O O O O Si O O O Si O O Si Si O O Hf O O O Hf Hf O O O O Hf O O Hf O O Hf O Hf O O O Hf O O O O O Hf Hf O O O O O O O Hf O O O O O O O Hf Hf Hf Hf O O O O O Hf O O Hf Hf O O Hf Hf O O Hf Hf O Hf Hf O O O O O O O O O Ti O O O Ti Be O Be Ti Ti Be Be O", "tags": "00011101110100101100001110110011101000110001010010101100001001111000111112211211212111211122221112222112222221121112112221112222221211211211122111111111111111111111", "positions_angstrom": [[0.65, 7.372, 8.523], [7.923, 1.244, 8.752], [8.606, 9.774, 5.739], [8.942, 5.787, 14.826], [2.24, 1.11, 11.113], [7.832, 7.018, 9.865], [7.054, 9.508, 6.182], [6.458, 7.413, 10.61], [7.807, 2.854, 9.092], [5.594, 6.32, 11.454], [3.577, 5.791, 7.114], [9.75, 10.454, 15.922], [9.646, 9.429, 8.047], [1.666, 3.479, 5.187], [8.953, 8.189, 10.026], [0.365, 2.667, 7.285], [6.051, 8.03, 15.082], [1.607, 6.011, 10.745], [6.63, 6.561, 6.917], [2.725, 1.775, 6.809], [2.504, 6.864, 6.515], [7.392, 6.573, 8.362], [3.113, 2.362, 11.684], [10.097, 1.257, 10.638], [7.983, 4.531, 14.376], [6.426, 0.661, 8.489], [5.649, 0.431, 9.88], [8.042, 4.564, 11.391], [10.016, 9.482, 6.479], [9.395, 3.806, 5.414], [8.623, 3.498, 10.316], [8.5, 4.175, 12.873], [2.65, 2.516, 13.259], [0.58, 0.2, 6.296], [9.099, 9.977, 12.265], [1.262, 1.297, 7.298], [8.175, 3.65, 7.727], [7.003, 2.709, 5.488], [6.279, 2.89, 9.731], [4.21, 5.972, 10.745], [0.353, 3.848, 6.138], [1.536, 0.612, 8.727], [5.041, 6.431, 7.206], [4.701, 2.038, 11.732], [3.737, 4.37, 6.368], [1.207, 6.461, 12.248], [5.783, 1.675, 5.797], [3.136, 2.977, 5.803], [2.424, 9.886, 13.616], [4.432, 2.27, 5.07], [0.79, 10.354, 15.45], [7.929, 3.869, 6.141], [2.902, 5.228, 10.165], [0.971, 0.584, 10.26], [6.676, 9.743, 7.755], [6.801, 7.912, 6.012], [5.627, 1.62, 7.432], [6.175, 0.134, 5.356], [5.39, 7.051, 12.898], [0.434, 5.36, 6.755], [0.163, 8.031, 6.062], [10.3, 8.561, 9.212], [0.606, 9.396, 10.404], [8.634, 5.918, 10.727], [0.929, 5.07, 13.069], [0.928, 6.899, 6.968], [2.892, 5.455, 8.546], [7.207, 5.324, 6.03], [6.027, 1.684, 10.883], [10.254, 6.133, 15.676], [2.868, 3.687, 10.736], [7.403, 1.407, 11.651], [11.266, 3.008, 17.276], [2.446, 0.487, 20.873], [11.191, 8.592, 22.883], [7.669, 6.708, 19.249], [6.069, 10.044, 15.477], [4.194, 1.904, 21.356], [11.212, 4.434, 18.903], [11.218, 1.7, 19.086], [7.695, 0.534, 22.828], [1.244, 2.569, 15.275], [11.192, 7.152, 21.359], [2.322, 6.749, 17.362], [7.741, 1.648, 19.146], [9.275, 5.337, 18.773], [5.942, 8.267, 21.069], [11.1, 9.642, 19.082], [2.273, 0.361, 18.766], [2.507, 7.139, 12.993], [5.943, 9.74, 22.458], [9.454, 5.738, 20.873], [4.193, 0.534, 22.829], [9.44, 8.264, 21.071], [2.494, 0.966, 14.862], [4.224, 1.37, 19.137], [7.336, 4.358, 18.427], [7.689, 8.593, 22.886], [5.942, 3.018, 21.066], [7.694, 5.783, 22.828], [5.943, 4.49, 22.456], [2.454, 5.413, 18.803], [2.63, 3.939, 17.357], [11.196, 5.783, 22.833], [4.193, 5.785, 22.831], [4.194, 8.594, 22.884], [9.454, 0.487, 20.873], [2.445, 5.737, 20.874], [11.195, 0.532, 22.831], [11.235, 8.098, 17.697], [11.088, 7.518, 15.361], [9.443, 3.016, 21.071], [4.191, 7.051, 19.184], [7.764, 9.534, 19.147], [11.16, 6.935, 19.3], [2.442, 8.265, 21.072], [6.472, 5.08, 14.48], [4.972, 6.218, 14.897], [4.191, 7.155, 21.358], [7.69, 7.154, 21.359], [2.443, 9.74, 22.458], [2.562, 1.458, 17.116], [4.331, 4.326, 19.083], [5.551, 3.032, 16.977], [5.948, 0.491, 20.873], [11.195, 3.343, 22.88], [9.443, 9.738, 22.458], [7.691, 3.344, 22.882], [2.446, 3.015, 21.069], [2.445, 4.489, 22.458], [9.354, 10.653, 18.793], [4.195, 3.343, 22.882], [5.248, 9.265, 17.499], [5.943, 5.723, 18.759], [7.692, 1.906, 21.357], [9.404, 3.719, 17.515], [6.582, 9.728, 13.438], [9.446, 4.489, 22.458], [6.22, 10.582, 18.763], [2.584, 9.182, 17.698], [7.644, 2.709, 17.164], [11.194, 1.902, 21.356], [5.944, 5.74, 20.872], [3.506, 7.905, 15.428], [0.095, 7.614, 12.388], [8.041, 3.216, 15.29], [6.442, 4.932, 11.532], [9.581, 9.305, 17.09], [9.777, 6.513, 17.205], [0.736, 4.856, 15.782], [6.867, 0.729, 16.943], [4.082, 2.882, 17.873], [5.145, 6.311, 16.94], [3.406, 4.946, 14.631], [9.592, 1.281, 16.942], [1.854, 4.136, 14.336], [6.103, 8.289, 13.558], [8.514, 10.367, 14.89], [8.838, 0.806, 11.424], [2.078, 8.29, 14.307], [3.937, 7.872, 17.352], [8.091, 10.073, 13.41], [10.041, 8.884, 11.779], [4.415, 0.509, 15.207]]}, "run_times": ["melt and quench of 2 cells with the learned potential PET-MAD, 64 runs (164 atoms): 2,217 to 6,527 s each on 4 vCPUs (AMD EPYC, Intel Xeon).", "r²SCAN relaxation, 128 runs (164 atoms): 104 to 839 s each on 16 vCPUs (AMD EPYC, Intel Xeon).", "HSE06 single point, 4 runs (164 atoms): 380 to 562 s each on 16 vCPUs (AMD EPYC)."]}